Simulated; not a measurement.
{"formula": "Ca5PdPt2", "space_group": "I4/mcm", "property": "Bader charges", "method": {"name": "r²SCAN, with Bader's analysis of the density", "program": "our DFT code", "known_error": "In our tests on over 100 crystals, our DFT code's and VASP's mean charges of an element differed by 0.01 e in the median, and by about 0.3 e at most, in perchlorates, where our DFT code's match a calculation with all the electrons."}, "notes": ["A Bader charge is not an oxidation state: in a salt it's usually smaller, and in an alloy it also counts how the atoms share the space.", "Our own script averages the atoms' charges, and gives any maximum of the density on a bond between two like atoms of a non-metal or metalloid to those atoms.", "Electrons between the atoms, as in an electride, count as an atom's unless the density has a maximum there.", "The values leave out spin–orbit coupling."], "values": {"mean_charges_e": {"Ca": 1.28, "Pd": -2.39, "Pt": -1.99}, "mean_basin_volumes_Å3": {"Ca": 16.1, "Pd": 50.9, "Pt": 37.0}, "electrons_outside_the_atoms_per_formula_unit": 0.03}, "structure": {"cell": {"a": 7.643, "c": 14.126}, "sites": [["Ca", "4c", 0, 0, 0], ["Ca", "16l", 0.1715, 0.6715, 0.1394], ["Pd", "4a", 0, 0, 0.25], ["Pt", "8h", 0.3732, 0.8732, 0]], "relaxed_in": "r²SCAN", "starting_structure": "a calculated one from the Alexandria database"}, "ground_state": {"method": "r²SCAN", "program": "our DFT code", "energy_above_hull_meV_per_atom": 7, "magnetic_order": "none"}, "notes_on_the_results": {"notes": ["The density has maxima away from the nuclei, whose 0.03 electrons per formula unit belong to no atom."]}, "run_times": {"this_property": ["Our DFT code, r²SCAN single point with Bader charges (16 atoms, 245 k-points): 12 s on 16 vCPUs (AMD EPYC)."]}}